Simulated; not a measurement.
{"formula": "CaNb4Se8", "space_group": "C2/m", "property": "Bader charges", "method": {"name": "r²SCAN, with Bader's analysis of the density", "program": "our DFT code", "known_error": "In our tests on over 100 crystals, our DFT code's and VASP's mean charges of an element differed by 0.01 e in the median, and by about 0.3 e at most, in perchlorates, where our DFT code's match a calculation with all the electrons."}, "notes": ["Sites are numbered by element in the order of the structure's list, and are given only where an element's atoms differ by 0.05 e or more.", "A Bader charge is not an oxidation state: in a salt it's usually smaller, and in an alloy it also counts how the atoms share the space.", "Our own script averages the atoms' charges, and gives any maximum of the density on a bond between two like atoms of a non-metal or metalloid to those atoms.", "Electrons between the atoms, as in an electride, count as an atom's unless the density has a maximum there.", "The remaining notes are on the crystal's structure and ground state.", "r²SCAN can give a metal moments that are too large, or that the real one lacks, and can choose the wrong order."], "caution": "The crystal's structure or ground state is in some doubt; see the notes after the results.", "structure": {"cell": {"a": 12.393, "b": 7.221, "c": 9.117, "beta": 128.9}, "sites": [["Ca", "2a", 0, 0, 0], ["Nb", "4h", 0, 0.2981, 0.5], ["Nb", "4i", 0.2774, 0, 0.5049], ["Se", "4i", 0.0012, 0, 0.6861], ["Se", "4i", 0.4605, 0, 0.2349], ["Se", "8j", 0.2296, 0.2556, 0.2745]], "relaxed_in": "r²SCAN", "starting_structure": "a calculated one from the Alexandria database"}, "values": {"mean_charges_e": {"Ca": 1.51, "Nb": 1.5, "Se": -0.94}, "charges_of_unlike_sites_e": {"Nb1": 1.42, "Nb2": 1.57, "Se1": -1.0, "Se2": -0.83, "Se3": -0.96}, "mean_basin_volumes_Å3": {"Ca": 14.5, "Nb": 14.0, "Se": 30.9}}, "ground_state": {"method": "r²SCAN", "program": "our DFT code", "energy_above_hull_meV_per_atom": 66, "magnetic_order": "antiferromagnetic"}, "notes_on_the_results": {"notes": ["The remaining notes are on the crystal's structure and ground state.", "The ground state's bands, in r²SCAN, touch or overlap only slightly, and that functional can close a real gap."]}, "run_times": {"this_property": ["Our DFT code, r²SCAN single point with Bader charges (26 atoms, 147 k-points, spin-polarised): 2.3 min on 16 vCPUs (Intel Xeon)."]}}